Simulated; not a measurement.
{"formula": "Rb2BrF", "space_group": "P4/nmm", "property": "orbital make-up of the electronic states", "method": {"name": "r²SCAN+rVV10, with Löwdin's projections of the states", "program": "our DFT code", "known_error": "In our tests on 61 crystals, our DFT code and VASP agreed within 0.05 eV on a centre and 1 point on a share nine times in ten, but another choice of orbitals often changes a share by 10 to 60% of itself, and typically moves a centre by 0.1 eV, or by 0.3 for an early metal's d and 0.7 for a metal's p."}, "notes": ["Our DFT code projects the states on free atoms' orbitals, made orthogonal by Löwdin's method, and our own script averages over energy, so counts and shares are approximate.", "A shell's centre is the mean energy of the middle 80% of its filled states, over all its element's atoms, and its marks are the means around their 10% and 90% points. Its count includes its share of the bonds, so a formally empty shell has one too.", "What a shell has below the lowest energy that is counted, as in the 2s bands of N, O and F, is left out, so its count can be short.", "Energies are from the valence-band top, and states are counted down to −12 eV, or −17 for Rb 4p. A shell may have gaps between its marks, so its centre is a mean and needn't be a level. Weight in a distant band can pull a mark far out, and the centre too.", "The shares of the highest filled and the lowest empty state are means over any states that are degenerate with them. Those within 0.3 eV can differ, since a flatter band nearby can outweigh that state.", "These states are calculated without spin–orbit coupling, which would split Br 4p and Rb 4p.", "The remaining notes are on the crystal's structure and ground state.", "The gap of a halide in r²SCAN+rVV10 is typically 25 to 35% too narrow, by our tests."], "caution": "Some of these results are doubtful; see the notes after them.", "values": {"filled_shells": {"Rb 4p": {"electrons_per_atom": 6.0, "centre_eV": -8.31, "lower_mark_eV": -8.7, "upper_mark_eV": -7.6}, "Br 4p": {"electrons_per_atom": 5.8, "centre_eV": -0.21, "lower_mark_eV": -0.5, "upper_mark_eV": -0.1}, "F 2p": {"electrons_per_atom": 5.9, "centre_eV": -0.95, "lower_mark_eV": -1.2, "upper_mark_eV": -0.6}}, "shares_within_0.3_eV_of_the_valence_band_top_percent": {"Br 4p": 93, "F 2p": 4, "the rest": 3}, "shares_within_0.3_eV_of_the_conduction_band_bottom_percent": {"Br 4p": 3, "the rest": 97}, "shares_of_the_highest_filled_state_percent": {"Br 4p": 92, "F 2p": 7, "the rest": 1}, "shares_of_the_lowest_empty_state_percent": {"Br 4p": 1, "the rest": 99}}, "structure": {"origin_choice": 2, "cell": {"a": 5.043, "c": 9.942}, "sites": [["Rb", "2a", 0.75, 0.25, 0], ["Rb", "2c", 0.25, 0.25, 0.3504], ["Br", "2c", 0.25, 0.25, 0.698], ["F", "2c", 0.25, 0.25, 0.092]], "relaxed_in": "r²SCAN+rVV10", "starting_structure": "a calculated one from the Alexandria database"}, "ground_state": {"method": "r²SCAN+rVV10", "program": "our DFT code", "energy_above_hull_meV_per_atom": 30, "magnetic_order": "none"}, "notes_on_the_results": {"notes": ["The highest energy at which Rb 4p holds most of the states is −7.34 eV, and the next band begins 6.05 eV above that.", "The rest of the states lies in shells that aren't named, such as most elements' outer s, or in no orbital, as between the atoms. At the conduction-band bottom it is so large that the named shells are a poor description. Most metals' empty p shells aren't projected on, so their neighbours' counts and shares take in part of that weight."]}, "run_times": {"this_property": ["Our DFT code, r²SCAN+rVV10 single point with density of states (8 atoms, 75 k-points, 726-point k-mesh for the density of states): 14 s on 16 vCPUs (Intel Xeon)."]}}